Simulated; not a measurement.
{"series": "Ions by the loss of AsH3 from MH(AsH3), in the gas", "what_changes": "the central atom, M", "about": "These values are gathered from the members' own records, and the series may have further members that aren't given here. A pair of members is compared in the methods that have both. The methods disagree on it if two put it in opposite orders, each by more than any stated margin, and it's otherwise too close to tell if one is within that margin. Signs are counted likewise. A percentage is null where the mean size is within the margin. Agreement between methods doesn't show that they're right.", "quantities": [{"quantity": "the threshold at 0 K of dissociative ionisation, in eV", "methods_and_checks": ["A threshold is the least energy that an electron has to bring for the parts at rest, with no barrier or resonance calculated, and a negative one means that the step gives out energy. Single points in PySCF, in a triple-zeta basis with diffuse functions (quadruple zeta for CCSD(T)), on ωB97X-D3(BJ) structures, with a shared spin–orbit shift and, unless the value is vertical, zero-point energy. A member may never have been made. Each ion has the lowest form that any start reached. Other isomers weren't searched for, and may lie lower. The check that follows covers only the members that are marked as within it. On 16 measured thresholds of dissociative ionisation (of halomethanes, three hydrides and three carbonyls), ωB97M-V is off by a mean of 0.25 eV (2.1%), which passes the limit of 3% that was set beforehand, as do its trends."], "members": [{"member": "e⁻ + BH(AsH3) → BH⁺ + AsH3 + 2 e⁻", "note": "The methods disagree on the spin of BH(AsH3): the singlet is lower in ωB97M-V, by up to 0.08 eV. The relaxed BH(AsH3) is taken as the triplet in every method. One start of BH(AsH3) rearranged or fell apart, and ended 3.5 eV lower in the search's def2-SVP. The values are for the intact form.", "ωB97M-V": 9.9, "PBE0-D3(BJ)": 10.36, "r²SCAN-D4": 10.4, "B2GP-PLYP-D3(BJ)": 9.91, "CCSD(T)": 9.96}, {"member": "e⁻ + AlH(AsH3) → AlH⁺ + AsH3 + 2 e⁻", "ωB97M-V": 8.34, "PBE0-D3(BJ)": 8.41, "r²SCAN-D4": 8.28, "B2GP-PLYP-D3(BJ)": 8.31, "CCSD(T)": 8.43}, {"member": "e⁻ + GaH(AsH3) → GaH⁺ + AsH3 + 2 e⁻", "ωB97M-V": 8.6, "PBE0-D3(BJ)": 8.61, "r²SCAN-D4": 8.59, "B2GP-PLYP-D3(BJ)": 8.58, "CCSD(T)": 8.63}], "agreement": {"margin": 0.05, "all methods": {"on_each_member's_sign": {"agree": 3, "disagree": 0}, "on_each_pair's_order": {"agree": 3, "disagree": 0}}, "PBE0-D3(BJ) against ωB97M-V": {"on_each_member's_sign": {"agree": 3, "disagree": 0}, "on_each_pair's_order": {"agree": 3, "disagree": 0}, "mean_difference": 0.18, "mean_absolute_difference_as_percent_of_the_mean_size": 2.0, "mean_absolute_difference_in_changes_between_members_as_percent_of_their_mean_size": 28.8}, "r²SCAN-D4 against ωB97M-V": {"on_each_member's_sign": {"agree": 3, "disagree": 0}, "on_each_pair's_order": {"agree": 3, "disagree": 0}, "mean_difference": 0.143, "mean_absolute_difference_as_percent_of_the_mean_size": 2.1, "mean_absolute_difference_in_changes_between_members_as_percent_of_their_mean_size": 35.9}, "B2GP-PLYP-D3(BJ) against ωB97M-V": {"on_each_member's_sign": {"agree": 3, "disagree": 0}, "on_each_pair's_order": {"agree": 3, "disagree": 0}, "mean_difference": -0.0133, "mean_absolute_difference_as_percent_of_the_mean_size": 0.2, "mean_absolute_difference_in_changes_between_members_as_percent_of_their_mean_size": 2.6}, "CCSD(T) against ωB97M-V": {"on_each_member's_sign": {"agree": 3, "disagree": 0}, "on_each_pair's_order": {"agree": 3, "disagree": 0}, "mean_difference": 0.06, "mean_absolute_difference_as_percent_of_the_mean_size": 0.7, "mean_absolute_difference_in_changes_between_members_as_percent_of_their_mean_size": 3.8}}}, {"quantity": "the threshold at 0 K of dissociative attachment, with the electron on what remains, in eV", "methods_and_checks": ["A threshold is the least energy that an electron has to bring for the parts at rest, with no barrier or resonance calculated, and a negative one means that the step gives out energy. Single points in PySCF, in a triple-zeta basis with diffuse functions (quadruple zeta for CCSD(T)), on ωB97X-D3(BJ) structures, with a shared spin–orbit shift and, unless the value is vertical, zero-point energy. A member may never have been made. Each ion has the lowest form that any start reached. Other isomers weren't searched for, and may lie lower. Thresholds of attachment aren't checked against measurements."], "members": [{"member": "e⁻ + BH(AsH3) → BH⁻ + AsH3", "note": "The methods disagree on the spin of BH(AsH3): the singlet is lower in ωB97M-V, by up to 0.08 eV. The relaxed BH(AsH3) is taken as the triplet in every method. One start of BH(AsH3) rearranged or fell apart, and ended 3.5 eV lower in the search's def2-SVP. The values are for the intact form.", "ωB97M-V": 0.03, "PBE0-D3(BJ)": 0.45, "r²SCAN-D4": 0.52, "B2GP-PLYP-D3(BJ)": 0.25, "CCSD(T)": 0.08}, {"member": "e⁻ + AlH(AsH3) → AlH⁻ + AsH3", "ωB97M-V": 0.09, "PBE0-D3(BJ)": -0.04, "r²SCAN-D4": -0.16, "B2GP-PLYP-D3(BJ)": 0.08, "CCSD(T)": -0.06}, {"member": "e⁻ + GaH(AsH3) → GaH⁻ + AsH3", "ωB97M-V": 0.1, "PBE0-D3(BJ)": 0.05, "r²SCAN-D4": -0.06, "B2GP-PLYP-D3(BJ)": 0.16, "CCSD(T)": 0.03}], "agreement": {"margin": 0.05, "all methods": {"on_each_member's_sign": {"agree": 0, "disagree": 2, "too_close_to_tell": 1}, "on_each_pair's_order": {"agree": 0, "disagree": 2, "too_close_to_tell": 1}}, "PBE0-D3(BJ) against ωB97M-V": {"on_each_member's_sign": {"agree": 0, "disagree": 0, "too_close_to_tell": 3}, "on_each_pair's_order": {"agree": 0, "disagree": 2, "too_close_to_tell": 1}, "mean_difference": 0.08, "mean_absolute_difference_as_percent_of_the_mean_size": 272.7, "mean_absolute_difference_in_changes_between_members_as_percent_of_their_mean_size": null}, "r²SCAN-D4 against ωB97M-V": {"on_each_member's_sign": {"agree": 0, "disagree": 2, "too_close_to_tell": 1}, "on_each_pair's_order": {"agree": 0, "disagree": 2, "too_close_to_tell": 1}, "mean_difference": 0.0267, "mean_absolute_difference_as_percent_of_the_mean_size": 409.1, "mean_absolute_difference_in_changes_between_members_as_percent_of_their_mean_size": null}, "B2GP-PLYP-D3(BJ) against ωB97M-V": {"on_each_member's_sign": {"agree": 2, "disagree": 0, "too_close_to_tell": 1}, "on_each_pair's_order": {"agree": 0, "disagree": 2, "too_close_to_tell": 1}, "mean_difference": 0.09, "mean_absolute_difference_as_percent_of_the_mean_size": 131.8, "mean_absolute_difference_in_changes_between_members_as_percent_of_their_mean_size": null}, "CCSD(T) against ωB97M-V": {"on_each_member's_sign": {"agree": 0, "disagree": 1, "too_close_to_tell": 2}, "on_each_pair's_order": {"agree": 0, "disagree": 1, "too_close_to_tell": 2}, "mean_difference": -0.0567, "mean_absolute_difference_as_percent_of_the_mean_size": 122.7, "mean_absolute_difference_in_changes_between_members_as_percent_of_their_mean_size": null}}}]}